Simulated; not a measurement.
{"formula": "Be3Al2Si6O18", "space_group": "P6/mcc", "property": "relaxed structure and ground state", "method": {"name": "LAK", "program": "VASP 6.6.1", "in_general": "The crystal is relaxed with density functional theory in VASP, a plane-wave PAW code, using LAK, a meta-GGA functional, with spin. DFT starts from a learned potential's guess (PET-MAD or PET-OMat) where that lies near the starting structure, and from the starting structure too where the guess goes far. A few collinear magnetic orders are tried wherever a moment survives, and the relaxation keeps the starting symmetry unless such an order lowers it. All this is at 0 K, for perfectly ordered crystals, without zero-point energy, spin–orbit coupling, a Hubbard U or long-range dispersion forces. VASP gives the energies, forces and stresses, and our own optimiser moves the atoms and the cell, with the stress corrected for the finite cutoff."}, "structure": {"cell": {"a": 9.228, "c": 9.194}, "sites": [["Be", "6f", 0.5, 0, 0.25], ["Al", "4c", "1/3", "2/3", 0.25], ["Si", "12l", 0.1158, 0.3872, 0], ["O", "12l", 0.0734, 0.7637, 0], ["O", "24m", 0.1453, 0.4986, 0.1452]], "relaxed_in": "LAK", "starting_structure": "a measured one from the Crystallography Open Database", "before_relaxation": {"space_group": "P6/mcc", "cell": {"a": 9.208, "c": 9.188}, "sites": [["Be", "6f", 0.5, 0, 0.25], ["Al", "4c", "1/3", "2/3", 0.25], ["Si", "12l", 0.1159, 0.3876, 0], ["O", "12l", 0.0734, 0.7631, 0], ["O", "24m", 0.1456, 0.4985, 0.1453]]}}, "values": {"volume_Å3_per_atom": 11.69, "density_g_per_cm3": 2.63, "formation_energy_eV_per_atom": -3.056, "band_gap_eV": 5.95, "least_direct_gap_eV": 6.03, "magnetic_order": "none"}, "measured": ["Measured at an unlisted temperature: a = 9.208 Å and c = 9.188 Å (Hazen et al., American Mineralogist 71, 977, 1986; COD 9001018). The relaxed volume is 0.5% larger. In the measured cell, the relaxed fractional coordinates put every atom within 0.01 Å of its measured place."], "notes_on_the_results": {"notes": ["Relaxed Be₃Al₂Si₆O₁₈: space group P6/mcc, 58 atoms in the primitive cell, 11.69 Å³ per atom, 2.63 g/cm³", "Neighbours: Be has 4 O at 1.66 Å [BeO₄, with angles of 91, 109 and 131°]. Al has 6 O at 1.91 Å [AlO₆ octahedron, angles 76 to 97°]. Si has 4 O (1 at 1.59, 1 at 1.60 and 2 at 1.62 Å) [SiO₄ tetrahedron]. O1 has 2 Si at 1.59 and 1.60 Å (168° apart). O2 has 1 Si at 1.62 Å, 1 Be at 1.66 Å and 1 Al at 1.91 Å. The shortest Be–Al distance is 2.66 Å, Be–Si 2.94 Å, Si–Si 3.18 Å and Al–Si 3.28 Å.", "Formation energy: −3.056 eV per atom, from hcp Be (space group P6_3/mmc), fcc Al (space group Fm-3m), Si (space group Fd-3m) and O₂ molecules.", "Magnetism: no moments survive from a start with parallel spins.", "Band gap (LAK): 5.95 eV, indirect, from K to Γ. The least direct gap is 6.03 eV, at Γ."]}, "run_times": {"this_calculation": ["The learned potential PET-MAD, first guess at the structure, which DFT may not use (58 atoms): 14 s on 4 vCPUs (Intel Xeon).", "VASP, LAK single point (58 atoms, 2×2×2 k-mesh, spin-polarised, light settings): 15 min on 4 vCPUs (AMD EPYC).", "VASP, LAK single point (58 atoms, 4×4×4 k-mesh): 8.2 min on 16 vCPUs (Intel Xeon).", "The learned potential PET-OMat, finite-difference Hessian to precondition DFT's relaxation (58 atoms): 9 s on 4 vCPUs (AMD EPYC).", "VASP, LAK relaxation (58 atoms, 2×2×2 k-mesh, 3 steps): 8.1 min on 16 vCPUs (Intel Xeon).", "VASP, LAK single point with band energies (58 atoms, 3×3×3 k-mesh, bands at 66 k-points): 50 min on 16 vCPUs (AMD EPYC).", "Together these used 19 vCPU-hours."]}}